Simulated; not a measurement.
{"formula": "Cs3Ac2NpS6", "space_group": "C2/m", "property": "core-level shift in X-ray photoemission", "of": {"line": "Np 4f", "reference": "NpN without moments, in space group 225"}, "method": {"name": "r²SCAN without spin–orbit coupling, with a core electron taken out of one atom in a supercell of 48 atoms, and the valence electrons relaxed (ΔSCF). Our own script subtracts the reference crystal's result", "program": "VASP 6.6.1", "known_error": "We have set no line of Np against a measurement, and it may miss by more than other elements' did. Our only tests on magnets were ten lines of Fe, Co, Ni, NiO, Co₃Sn₂S₂, CuBi₂O₄ and VN (to which r²SCAN gives moments), of which divalent Cu's lay 1.5 eV below the measured one, and the others from 0.7 below to 0.4 above, while in ionic oxides without moments most lines were about 1 eV too high."}, "notes": ["Counted from the valence band's top, as the known error's measurements of such crystals are too, a shift tells as much of that top as of the atom's charge. Counted from the Fermi level, as most spectra are, the line would lie higher by up to that top's real distance from the conduction band. The top is r²SCAN's, whose error differs between kinds of state, so a small shift between two crystals with unlike tops may be the functional's.", "The f states of Np are treated as ordinary bands, without spin–orbit coupling or a correction for their correlation. If they lie at the valence band's top, the energy, which is counted from there, is less sure than usual.", "A positive shift is a higher binding energy than the reference's. The initial-state part is from the level's depth in the ground state, and the screening part is positive where the hole is screened less well than in the reference. Satellites, vibrations and surfaces are left out.", "The level's depth is from the crystal's own cell, and the screening part from two runs of the supercell with the same settings, with the hole and without. There the hole's atom is a species of its own, and the others may have softer PAW files.", "The remaining notes are on the crystal's structure and ground state.", "A partly filled 5f shell has several states in r²SCAN, and a calculation can end in one that is up to 0.1 eV per atom above the lowest, with another gap and another ranking of the magnetic orders.", "The ground state's moments on neptunium are the spins alone, without the orbital moments that spin–orbit coupling brings. The real moments on neptunium, and their order, may be quite different, or they may vanish.", "r²SCAN puts the filled 5f levels of neptunium too high and the empty ones too low, so the real gap may be much wider than r²SCAN's.", "With spin–orbit coupling a gap in r²SCAN+rVV10 is usually too narrow, so it needn't be nearer the real one than the gap without.", "r²SCAN+rVV10 can choose the wrong magnetic order, or give one to a crystal that really has none."], "caution": "Some of these results are doubtful; see the notes after them.", "structure": {"cell": {"a": 7.564, "b": 13.099, "c": 8.432, "beta": 107.4}, "sites": [["Cs", "2a", 0, 0, 0], ["Cs", "4g", 0, 0.3317, 0], ["Ac", "4h", 0, 0.1665, 0.5], ["Np", "2d", 0, 0.5, 0.5], ["S", "4i", 0.2442, 0, 0.692], ["S", "8j", 0.2236, 0.34, 0.691]], "relaxed_in": "r²SCAN+rVV10", "starting_structure": "a calculated one from the Alexandria database"}, "values": {"binding_energy_shift_eV": null, "counted_from": "the valence band's top", "reference_counted_from": "the Fermi level"}, "ground_state": {"method": "r²SCAN+rVV10", "program": "our DFT code", "energy_above_hull_meV_per_atom": 7, "magnetic_order": "antiferromagnetic"}, "notes_on_the_results": {"notes": ["The hole leaves the supercell charged, and the permittivity with which that is corrected for couldn't be calculated. So the energies and their parts from the screening are too low, by up to about 1.5 eV in a supercell of the usual size, and aren't counted as this crystal's values. The range over the sites needs no such correction.", "Only the shift is given, since we have no measured line of the reference to set a scale.", "These are the figures that aren't counted. Np: 1.64 eV lower than in NpN without moments: −3.68 from the level's depth in the ground state, and +2.04 from the screening of the hole.", "The spins were started in the crystal's antiferromagnetic order. The reference, NpN without moments, is calculated with no moments allowed, so any shift includes what the moments themselves do. The calculated moment on Np, if it is real, would split the line into a multiplet. That is left out, since the level is averaged over both spins, so a spectrum's tallest peak may lie elsewhere. The hole changes its atom's valence moment from 3.7 to 4.9 μB. A real line then has satellites, and this is the energy of its best screened part.", "A real line of Np is often split, since a hole can change the filling of the f shell or couple to it, and this gives only one energy for it. The shell needn't screen the hole here as it does in the reference, which can itself shift the line by 1 eV or more.", "The reference was calculated at its structure as relaxed in r²SCAN with moments.", "The remaining notes are on the crystal's structure and ground state.", "The spins lie 7.6 Å or more apart and hardly couple, so they would be paramagnetic at all but the lowest temperatures."]}, "run_times": {"this_property": ["Our DFT code, PBEsol+U DFPT permittivity and Born charges with their ground state, with its SCF unconverged (24 atoms, 32 k-points, spin-polarised): 2.2 min on 32 vCPUs (Intel Xeon).", "Our DFT code, PBEsol+U DFPT permittivity and Born charges with their ground state, with its SCF unconverged (24 atoms, 32 k-points, spin-polarised): 6.5 min on 16 vCPUs (Intel Xeon).", "Its runs, timed or not, include those on its reference."]}}